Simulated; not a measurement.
{"material": "amorphous SiO₂/largely crystalline HfO₂ with an oxide layer of V, at 3.6×10¹⁴ cations/cm²", "family": "thinner and thicker dipole layers between amorphous silica and largely crystalline hafnia", "design": {"dopant": "V", "codopant": null, "share": 50, "cations": 4}, "added_cations_1e14_per_cm2": {"V": 3.63}, "method": "Learned potentials made this structure. NEP89 quenched the two films, and PET-MAD relaxed them, and then, with every mass set to 25 u, melted the middle of the stack at 5000 K, held it at 3200 K for 4.5 ps, cooled it to 1400 K in 9 ps and then to 100 K, and relaxed it. r²SCAN at 500 eV (PAW, Γ point, dipole correction) then relaxed it for up to 12 steps, towards 0.12 eV/Å. Atoms tagged 0 stayed where the potentials put them, and those tagged 2 moved as one body. The undoped stacks' and crystalline oxides' values were calculated beforehand in the DFT code, with the same PAW files. A threshold shift is the vacuum step of a blank, which is the same stack with a layer of HfO₂, less this stack's. The blank's layer has as many cations as this one. What HSE06 adds to the blank is taken from a blank with eight. No cell was tested for whether bonds still join the silica to the hafnia.", "check_against_measurements": "At this dose the method failed its check. With La, Al and Y, mean shifts from the blank were 0.165 V off, where predicting no shift gives 0.166, though the three came out in the measured order. From the stack with no layer, which wasn't the check's zero, they were 0.05 V off. The measured values were interpolated or scaled from other doses, and the other elements and quantities are unchecked at this one. No measured shift was compared for V.", "limits": "There is no silicon channel, gate metal or fixed charge, and the layer was put at the interface by hand. The potentials have no explicit long-range electrostatics. PET-MAD's energies favour large dipoles more than r²SCAN's do, so it probably exaggerates differences between layers. The slab's free faces can set its gap. The melt's height is fixed by an assumed volume for each oxide, which the added thickness mostly repeats.", "note": "This is one small glass. Its step scatters from glass to glass by 0.6 to 1.2 V, depending on the layer, so only the mean of many is a prediction. A state's shares are as the DFT code divides it among the atoms, and another division would give other shares.", "zero_of_the_shifts": "The blank only adds HfO₂ to HfO₂, which should shift nothing, yet its vacuum step lies 0.21 ± 0.05 V from that of the stack with no layer, for an unknown cause. So the zero of these shifts is unsure by about that much, and those from the blank were mostly more negative than the measured ones. This layer's mean shift is negative from the blank and positive from the stack with no layer, so the calculation doesn't show which way it moves a threshold.", "threshold_shift_of_all_cells_V": {"mean": -0.183, "standard_error": 0.064, "cells": 127, "mean_from_the_stack_with_no_layer": 0.032}, "r2SCAN": {"vacuum_step_hafnia_less_silica_eV": -1.597, "slab_gap_eV": 2.541, "highest_filled_state_shares": {"Si": 0.0, "O": 0.95, "Hf": 0.05, "V": 0.0}, "lowest_empty_state_shares": {"Si": 0.0, "O": 0.26, "Hf": 0.02, "V": 0.72}, "threshold_shift_V": 0.585, "largest_force_left_eV_per_angstrom": 0.113, "dopants": {"V": {"effective_coordination_number": 3.62, "oxygen_bond_angstrom": 1.711, "share_of_its_oxygens_on_Si": 0.2, "share_of_its_oxygens_on_Hf": 0.53}}, "Si_O_Si_bridges": 46, "oxygens_on_one_Si": 4, "O_O_bonds": 0}, "structure_from_the_learned_potentials": {"cell_angstrom": [10.5, 10.5, 28.0], "elements": "Si O Si Si Si O O O O Si O O Si O O O O O Si O O Si O O Si Si O Si O Si O O O O Si O O Si O Si O O O Si Si O Si Si Si O Si O O O Si O O O O O O O O Si O O O O O Si O O Hf O Hf O O O O O O Hf O O O Hf Hf O Hf O O Hf Hf Hf O O Hf O Hf O O Hf Hf Hf O Hf O O O Hf O O Hf Hf Hf O O O O O O Hf O O Hf O O O O O O O O O O Hf O O Hf Hf O O O O O O O O O O O O V V O O V V", "tags": "00001001110001000001110011011001110110111000011011000011100110111100100022121212221221212222211121112112212222112212212112211122222111111211111111111111111111", "positions_angstrom": [[8.664, 9.329, 6.104], [10.185, 8.838, 6.043], [7.684, 6.596, 5.957], [7.259, 2.282, 8.383], [8.934, 8.328, 11.023], [2.057, 10.131, 6.025], [5.978, 1.662, 7.589], [2.738, 5.425, 11.028], [3.864, 7.736, 11.72], [2.771, 2.371, 8.977], [9.453, 3.037, 5.11], [3.985, 9.291, 7.5], [4.941, 5.082, 6.13], [10.362, 0.045, 9.338], [10.035, 4.465, 7.359], [1.264, 8.725, 8.088], [8.048, 9.364, 7.624], [1.68, 3.224, 8.156], [7.469, 8.053, 8.423], [3.69, 10.429, 12.356], [3.562, 7.29, 9.249], [2.958, 0.974, 13.366], [6.226, 5.941, 5.614], [8.746, 0.332, 5.493], [5.236, 4.41, 9.101], [3.868, 6.487, 10.633], [8.416, 2.32, 7.267], [9.199, 0.678, 10.314], [4.106, 3.243, 9.274], [5.539, 1.998, 6.043], [4.389, 0.881, 5.773], [0.642, 6.299, 12.225], [10.354, 8.104, 10.266], [7.919, 1.348, 9.566], [3.386, 0.126, 6.814], [2.096, 1.963, 10.395], [0.478, 5.009, 9.797], [2.026, 5.938, 5.977], [8.771, 9.932, 11.297], [3.532, 9.291, 11.228], [6.704, 3.681, 9.022], [6.88, 1.986, 5.12], [7.811, 8.13, 5.355], [4.512, 8.522, 8.801], [0.859, 4.606, 8.273], [9.977, 1.822, 11.157], [0.994, 2.184, 11.57], [1.22, 8.806, 6.467], [1.179, 5.136, 11.263], [5.156, 5.511, 10.32], [9.922, 4.499, 5.73], [8.8, 5.603, 5.335], [1.813, 5.718, 7.578], [5.887, 7.891, 8.282], [10.051, 6.843, 13.273], [0.995, 3.732, 12.037], [5.321, 9.688, 14.551], [4.932, 5.23, 7.733], [3.539, 5.602, 5.512], [2.047, 9.433, 10.56], [5.007, 4.455, 14.939], [0.9, 5.006, 5.214], [4.63, 9.556, 10.049], [0.798, 9.214, 9.544], [7.777, 7.936, 9.982], [8.796, 7.338, 12.315], [4.967, 3.49, 5.819], [1.839, 7.519, 5.724], [1.46, 1.266, 12.817], [8.409, 1.913, 5.696], [7.998, 6.759, 7.571], [3.024, 1.074, 8.057], [6.195, 5.243, 21.364], [7.306, 3.493, 21.074], [4.517, 10.422, 18.779], [10.028, 10.491, 20.876], [0.677, 0.239, 17.504], [7.637, 1.744, 22.888], [6.739, 1.475, 15.534], [4.828, 1.741, 22.84], [10.027, 3.486, 20.872], [3.53, 10.49, 22.463], [10.084, 8.923, 16.573], [2.058, 10.49, 21.071], [7.308, 10.495, 21.074], [1.687, 8.869, 17.423], [0.943, 1.74, 21.353], [7.641, 8.748, 15.302], [0.945, 8.74, 21.356], [2.386, 8.741, 22.886], [2.386, 1.743, 22.879], [8.782, 3.49, 22.461], [0.945, 5.239, 21.354], [9.886, 3.591, 18.773], [5.412, 9.852, 17.021], [3.078, 0.052, 17.238], [6.196, 8.745, 21.362], [5.862, 6.893, 17.336], [9.877, 6.893, 18.751], [8.584, 5.242, 19.166], [4.779, 10.493, 20.88], [4.49, 6.888, 18.806], [0.772, 5.252, 15.938], [8.782, 10.493, 22.463], [7.639, 5.242, 22.89], [1.916, 1.836, 17.613], [10.08, 1.741, 22.832], [4.829, 5.242, 22.839], [2.057, 6.99, 21.072], [6.192, 1.744, 21.363], [8.459, 3.636, 17.185], [2.342, 4.84, 14.896], [3.531, 6.99, 22.464], [3.528, 3.49, 22.463], [9.58, 10.394, 18.755], [10.025, 6.989, 20.872], [4.829, 8.74, 22.836], [3.416, 1.819, 18.969], [2.386, 5.24, 22.885], [0.626, 8.684, 19.165], [5.954, 1.513, 19.053], [8.785, 6.991, 22.464], [7.639, 8.747, 22.89], [0.804, 2.064, 19.254], [4.486, 3.573, 18.714], [3.454, 5.238, 18.455], [4.778, 6.991, 20.879], [10.08, 5.239, 22.829], [4.778, 3.491, 20.881], [2.058, 3.492, 21.068], [10.081, 8.736, 22.832], [8.592, 8.597, 19.025], [5.963, 3.566, 17.399], [5.889, 8.772, 19.235], [0.674, 3.523, 17.015], [7.175, 8.544, 17.532], [0.58, 5.247, 19.257], [7.307, 6.994, 21.079], [7.281, 1.936, 17.498], [7.215, 5.235, 17.709], [2.867, 0.275, 14.82], [8.778, 1.795, 18.935], [5.892, 5.23, 19.305], [7.976, 10.47, 17.452], [0.921, 6.842, 17.137], [6.903, 0.617, 13.032], [8.434, 6.822, 17.205], [3.434, 2.959, 16.608], [9.971, 5.774, 14.501], [3.288, 8.531, 18.709], [3.199, 8.33, 15.91], [3.683, 2.412, 13.652], [4.077, 9.743, 15.702], [3.66, 3.645, 14.985], [10.417, 8.278, 13.983], [9.023, 0.208, 14.632], [9.329, 9.125, 15.1], [7.016, 0.14, 14.521]]}, "structure_after_r2SCAN": {"cell_angstrom": [10.5, 10.5, 28.0], "elements": "Si O Si Si Si O O O O Si O O Si O O O O O Si O O Si O O Si Si O Si O Si O O O O Si O O Si O Si O O O Si Si O Si Si Si O Si O O O Si O O O O O O O O Si O O O O O Si O O Hf O Hf O O O O O O Hf O O O Hf Hf O Hf O O Hf Hf Hf O O Hf O Hf O O Hf Hf Hf O Hf O O O Hf O O Hf Hf Hf O O O O O O Hf O O Hf O O O O O O O O O O Hf O O Hf Hf O O O O O O O O O O O O V V O O V V", "tags": "00001001110001000001110011011001110110111000011011000011100110111100100022121212221221212222211121112112212222112212212112211122222111111211111111111111111111", "positions_angstrom": [[8.664, 9.329, 6.104], [10.185, 8.838, 6.043], [7.684, 6.596, 5.957], [7.259, 2.282, 8.383], [8.932, 8.324, 11.012], [2.057, 10.131, 6.025], [5.978, 1.662, 7.589], [2.73, 5.422, 11.004], [3.858, 7.727, 11.719], [2.771, 2.37, 8.975], [9.453, 3.037, 5.11], [3.985, 9.291, 7.5], [4.941, 5.082, 6.13], [10.365, 0.042, 9.342], [10.035, 4.465, 7.359], [1.264, 8.725, 8.088], [8.048, 9.364, 7.624], [1.68, 3.224, 8.156], [7.469, 8.053, 8.423], [3.686, 10.427, 12.345], [3.558, 7.291, 9.247], [2.944, 0.965, 13.349], [6.226, 5.941, 5.614], [8.746, 0.332, 5.493], [5.233, 4.407, 9.098], [3.866, 6.482, 10.628], [8.416, 2.32, 7.267], [9.197, 0.674, 10.311], [4.106, 3.238, 9.271], [5.539, 1.998, 6.043], [4.389, 0.881, 5.773], [0.646, 6.294, 12.213], [10.351, 8.097, 10.256], [7.915, 1.34, 9.561], [3.386, 0.126, 6.814], [2.092, 1.958, 10.388], [0.468, 5.003, 9.793], [2.026, 5.938, 5.977], [8.778, 9.926, 11.294], [3.528, 9.282, 11.225], [6.704, 3.68, 9.019], [6.88, 1.986, 5.12], [7.811, 8.13, 5.355], [4.512, 8.522, 8.801], [0.859, 4.606, 8.273], [9.967, 1.824, 11.149], [0.987, 2.18, 11.558], [1.22, 8.806, 6.467], [1.176, 5.127, 11.252], [5.151, 5.504, 10.32], [9.922, 4.499, 5.73], [8.8, 5.603, 5.335], [1.813, 5.718, 7.578], [5.887, 7.891, 8.282], [10.043, 6.838, 13.241], [0.995, 3.726, 12.028], [5.317, 9.658, 14.548], [4.932, 5.23, 7.733], [3.539, 5.602, 5.512], [2.044, 9.425, 10.56], [4.998, 4.443, 14.93], [0.9, 5.006, 5.214], [4.63, 9.548, 10.052], [0.797, 9.21, 9.543], [7.771, 7.938, 9.978], [8.788, 7.322, 12.293], [4.967, 3.49, 5.819], [1.839, 7.519, 5.724], [1.446, 1.255, 12.804], [8.409, 1.913, 5.696], [7.998, 6.759, 7.571], [3.024, 1.074, 8.057], [6.127, 5.216, 21.326], [7.239, 3.466, 21.036], [4.464, 10.397, 18.744], [9.96, 10.464, 20.838], [0.64, 0.217, 17.45], [7.57, 1.717, 22.85], [6.697, 1.474, 15.5], [4.761, 1.714, 22.802], [9.959, 3.459, 20.834], [3.463, 10.463, 22.425], [10.058, 8.896, 16.516], [1.991, 10.463, 21.033], [7.24, 10.468, 21.036], [1.652, 8.843, 17.378], [0.875, 1.713, 21.315], [7.632, 8.72, 15.244], [0.877, 8.713, 21.318], [2.319, 8.714, 22.848], [2.318, 1.716, 22.841], [8.715, 3.464, 22.423], [0.877, 5.212, 21.316], [9.842, 3.559, 18.728], [5.387, 9.844, 17.008], [3.047, 0.034, 17.2], [6.128, 8.718, 21.324], [5.828, 6.88, 17.29], [9.834, 6.874, 18.713], [8.54, 5.216, 19.11], [4.711, 10.466, 20.842], [4.458, 6.865, 18.763], [0.739, 5.227, 15.902], [8.714, 10.466, 22.425], [7.572, 5.215, 22.852], [1.874, 1.813, 17.572], [10.013, 1.714, 22.794], [4.761, 5.215, 22.8], [1.989, 6.963, 21.034], [6.125, 1.717, 21.325], [8.425, 3.607, 17.135], [2.311, 4.82, 14.876], [3.464, 6.963, 22.426], [3.461, 3.463, 22.425], [9.544, 10.385, 18.715], [9.958, 6.962, 20.834], [4.761, 8.713, 22.798], [3.358, 1.806, 18.938], [2.318, 5.213, 22.846], [0.582, 8.665, 19.116], [5.901, 1.498, 19.013], [8.717, 6.964, 22.426], [7.571, 8.72, 22.851], [0.739, 2.013, 19.209], [4.448, 3.55, 18.679], [3.425, 5.216, 18.421], [4.71, 6.964, 20.841], [10.013, 5.212, 22.791], [4.71, 3.464, 20.842], [1.99, 3.465, 21.029], [10.013, 8.709, 22.794], [8.557, 8.584, 18.988], [5.928, 3.544, 17.368], [5.85, 8.742, 19.2], [0.644, 3.505, 16.989], [7.142, 8.529, 17.504], [0.528, 5.222, 19.213], [7.239, 6.967, 21.041], [7.236, 1.914, 17.466], [7.176, 5.216, 17.657], [2.838, 0.251, 14.798], [8.715, 1.774, 18.903], [5.854, 5.216, 19.261], [7.961, 10.448, 17.396], [0.902, 6.822, 17.086], [6.859, 0.598, 13.018], [8.405, 6.809, 17.167], [3.412, 2.942, 16.57], [9.943, 5.785, 14.478], [3.25, 8.506, 18.67], [3.192, 8.308, 15.888], [3.668, 2.402, 13.643], [4.057, 9.726, 15.672], [3.647, 3.637, 14.962], [10.416, 8.287, 13.924], [8.991, 0.208, 14.596], [9.308, 9.113, 15.042], [7.009, 0.132, 14.507]]}, "run_times": ["melt and quench of 2 cells with the learned potential PET-MAD, 64 runs (158 atoms): 4,164 to 5,514 s each on 4 vCPUs (AMD EPYC).", "r²SCAN relaxation, 128 runs (158 atoms): 107 to 878 s each on 16 vCPUs (AMD EPYC, Intel Xeon).", "HSE06 single point, 4 runs (158 atoms): 490 to 1,251 s each on 16 vCPUs (AMD EPYC, Intel Xeon)."]}